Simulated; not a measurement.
{"formula": "Ca3BCNCl2", "space_group": "Pnma", "property": "electric field gradients and quadrupole couplings", "method": {"name": "r²SCAN", "program": "dft", "known_error": "In our tests on 74 crystals, 83 quadrupole couplings of various elements lay typically 10% from the measured ones, and within 25% four times in five, though small ones can be far off."}, "notes": ["The gradients are for atoms at rest. Vzz is the tensor's principal value of largest size. A coupling is the size of eQVzz/h, for the isotope's tabulated quadrupole moment Q (Stone, IAEA, INDC(NDS)-0833, 2021). A site's number counts its element's sites in the structure's order.", "The remaining notes are on the crystal's structure and ground state.", "The gap in r²SCAN is typically 20 to 30% too narrow, by our tests."], "caution": "Some of these results are doubtful; see the notes after them.", "values": {"sites": {"Ca1": {"Vzz_1e21_V_per_m2": 3.67, "asymmetry": 0.33, "isotope": "43Ca", "quadrupole_coupling_size_MHz": 3.62, "highest_NQR_line_MHz": 0.767}, "Ca2": {"Vzz_1e21_V_per_m2": -0.86, "asymmetry": 0.96, "isotope": "43Ca", "quadrupole_coupling_size_MHz": 0.845, "highest_NQR_line_MHz": 0.163}, "Ca3": {"Vzz_1e21_V_per_m2": -2.19, "asymmetry": 0.51, "isotope": "43Ca", "quadrupole_coupling_size_MHz": 2.16, "highest_NQR_line_MHz": 0.45}, "B": {"Vzz_1e21_V_per_m2": -3.43, "asymmetry": 0.01, "isotope": "11B", "quadrupole_coupling_size_MHz": 3.36, "highest_NQR_line_MHz": 1.68}, "C": {"Vzz_1e21_V_per_m2": -0.98, "asymmetry": 0.27}, "N": {"Vzz_1e21_V_per_m2": -1.25, "asymmetry": 0.19, "isotope": "14N", "quadrupole_coupling_size_MHz": 0.616, "highest_NQR_line_MHz": 0.491}, "Cl1": {"Vzz_1e21_V_per_m2": -1.73, "asymmetry": 0.15, "Vzz_axis": "along c", "isotope": "35Cl", "quadrupole_coupling_size_MHz": 3.42, "highest_NQR_line_MHz": 1.72}, "Cl2": {"Vzz_1e21_V_per_m2": -3.02, "asymmetry": 0.93, "Vzz_axis": "along b", "isotope": "35Cl", "quadrupole_coupling_size_MHz": 5.97, "highest_NQR_line_MHz": 3.39}}}, "structure": {"cell": {"a": 13.956, "b": 3.831, "c": 11.129}, "sites": [["Ca", "4c", 0.0978, 0.25, 0.1422], ["Ca", "4c", 0.3087, 0.25, 0.2968], ["Ca", "4c", 0.3647, 0.25, 0.9305], ["B", "4c", 0.2577, 0.25, 0.5972], ["C", "4c", 0.2981, 0.25, 0.7167], ["N", "4c", 0.2259, 0.25, 0.4825], ["Cl", "4c", 0.0593, 0.25, 0.8952], ["Cl", "4c", 0.4864, 0.25, 0.1404]], "relaxed_in": "r²SCAN", "starting_structure": "a calculated one from the Materials Project"}, "ground_state": {"method": "r²SCAN", "program": "dft", "energy_above_hull_meV_per_atom": 0, "magnetic_order": "none"}, "notes_on_the_results": {"notes": ["By Löwdin's projections, Cl1's p orbital along the axis of Vzz holds 1.85 electrons, and the two across it 1.83 each on average; Cl2's p orbital along the axis of Vzz holds 1.88 electrons, and the two across it 1.83 each on average. These counts move charge from anions to cations, so they compare only between sites with like neighbours, and to about 0.03 electron. In our tests an imbalance of under 0.2 electron followed the gradient poorly.", "Where the asymmetry is near 1, Vzz's sign and axis say little."]}, "run_times": {"this_property": ["r²SCAN single point with electric field gradients (32 atoms, 72 k-points): 12 s on 16 vCPUs (AMD EPYC).", "r²SCAN single point (32 atoms, 72 k-points): 20 s on 16 vCPUs (AMD EPYC).", "Together these used 8.5 vCPU-minutes."]}}